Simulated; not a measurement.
{"title": "The residual resistivity of CuAl2 (θ phase) with Sn on sites of Al, 11.9 for each 100 of all its sites, which is 18% of its Al sites", "composition, at.%": {"Cu": 33.3, "Al": 54.8, "Sn": 11.9}, "the perfect crystal": "CuAl2 (θ phase), I4/mcm (140)", "series": ["The residual resistivity of CuAl2 (θ phase) with Sn on sites of Al", "The residual resistivity of CuAl2 (θ phase) with defects, about 12 for each 100 of all the crystal's sites", "The residual resistivity of aluminides with Sn on sites of Al, about 12 for each 100 of all the crystal's sites"], "method": "The Kubo–Greenwood formula, summed by our own script on the levels and velocities of plane-wave PAW DFT in VASP 6.6.1, in r²SCAN, PBEsol and LDA, all on structures that PBEsol relaxed at 400 eV on 2×2×2 k-points. Each method has one self-consistent run on each cell, on 8 other inequivalent k-points, at 400 eV, with a Gaussian smearing of 0.1 eV and the PBE PAW datasets Al, Cu and Sn. The runs have no spin, and no moments were tried. A periodic cell conducts perfectly by itself, so each one's conductivity, as a mean over directions, was summed with an added scattering rate η of 0.1 to 0.5 eV (a Lorentzian's half width), and fitted to 1/(ρ + aη) + cη. The result is the cells' mean ρ, and the extrapolation is our own. The atoms are at rest, so it leaves out phonons, as well as grain boundaries, surfaces, spin–orbit coupling and localisation beyond the cell.", "structures found by": "Three supercells of different shapes each had 70 Cu and 140 Al sites. In each, 25 random Al atoms were replaced by Sn. Each cell was shaken and relaxed on the learned potential PET-MAD, and PBEsol then relaxed its atoms and its cell. The disorder is frozen in, and wasn't annealed. We didn't calculate whether the crystal would hold so much, or would hold it in this form, so a real film may instead have other defects, clusters or a second phase.", "our tests": "We compared about 680 of our results with about 3 defects for each 100 sites, in PBEsol, with the dilute limit by another method and program, which they needn't match exactly. In hosts with ample carriers, about 530 defects with no spin gave a median of 0.99 times that limit, with four fifths between 0.78 and 1.22 times, and all between 0.3 and 2.5. Another 70 weak scatterers, whose limit is under 5 µΩ·cm, gave 0.8 to 2.3 times, and 34 that were run with spin 0.2 to 1.9. In semimetals and other hosts with few carriers, 46 gave 0.1 to 3.3 times. That leaves out the cases that we call unresolved and ten whose guests lay in another place, and no larger amount was compared. The functionals share these errors, so their spread is no bound on them.", "lab check": "This method narrowly passed its lab check on crystals. r²SCAN (or PBEsol, for three with moments) was off by a factor of 1.32 on average, where our limit for passing is 1.35, against the measured residual resistivities of 21 crystals with 2 to 26% of vacancies or solutes. It gave 0.6 to 1.3 times the measured value, but 3.5 times for one nitride whose perfect crystal is unstable. It put in the right order all ten pairs that differ only in amount, and whose measured values differ by over 20%. None had interstitials or exchanged atoms, and none was of NiAl, TiN, Ru, Mo, Rh or Ir.", "doubts": ["The perfect crystal should give zero, but gives 0.77 µΩ·cm in r²SCAN, 0.72 µΩ·cm in PBEsol and 0.66 µΩ·cm in LDA, as the fit can take low transitions between a crystal's own bands for scattering. This value may be too high by about as much."], "the methods' range, as % of their mean": 8, "each element's rough share of the states at the Fermi level within the atoms' spheres, in r²SCAN, %": {"Cu": 46, "Al": 32, "Sn": 22}, "the first cell": {"vectors, Å": [[-12.211, -6.085, 5.014], [-6.12, 12.232, -4.972], [-3.0, -9.141, -12.424]], "atoms, Å": [["Al", -17.28, -1.96, -9.87], ["Al", -16.35, -7.18, -7.38], ["Al", -16.24, -5.07, -9.88], ["Al", -17.28, -4.06, -7.39], ["Al", -14.1, 1.17, -12.36], ["Al", -13.24, -4.11, -9.89], ["Al", -13.12, -2.03, -12.47], ["Al", -14.28, -0.88, -9.86], ["Al", -10.13, -0.94, -12.38], ["Al", -10.21, 1.04, -14.86], ["Al", -11.22, 2.07, -12.34], ["Al", -13.17, -10.06, -4.87], ["Al", -13.25, -8.08, -7.36], ["Al", -14.26, -7.1, -4.85], ["Al", -10.04, -7.02, -7.39], ["Al", -10.09, -5.12, -9.94], ["Al", -11.12, -4.11, -7.44], ["Al", -8.18, 0.96, -12.34], ["Al", -7.01, -3.96, -9.89], ["Al", -7.02, -2.07, -12.34], ["Al", -8.12, -0.94, -10.0], ["Al", -8.13, -5.11, -7.43], ["Al", -13.17, 2.14, -9.89], ["Al", -7.07, -8.15, -7.36], ["Al", -8.13, -7.06, -4.93], ["Al", -5.08, -2.05, -9.91], ["Al", -4.01, -5.03, -9.91], ["Al", -5.11, -3.98, -7.42], ["Al", -11.18, -8.15, -4.86], ["Al", -16.17, -0.85, -7.47], ["Al", -16.18, 1.06, -9.8], ["Al", -17.29, 2.19, -7.46], ["Al", -14.26, 1.11, -7.48], ["Al", -13.2, -2.01, -7.47], ["Al", -11.25, 4.05, -9.89], ["Al", -10.11, 1.04, -9.97], ["Al", -11.24, 2.19, -7.53], ["Al", -14.13, -11.05, -2.48], ["Al", -7.12, 2.05, -9.94], ["Al", -8.17, 5.18, -9.85], ["Al", -10.08, -7.05, -2.45], ["Al", -10.03, -5.18, -4.92], ["Al", -11.17, -4.06, -2.39], ["Al", -8.07, 1.12, -7.47], ["Al", -7.04, -4.03, -4.95], ["Al", -7.01, -2.09, -7.46], ["Al", -8.08, -1.03, -4.98], ["Al", -17.37, -2.03, -4.91], ["Al", -4.02, -0.99, -7.45], ["Al", -16.25, -5.16, -4.91], ["Al", -5.12, -2.09, -5.0], ["Al", -10.12, 5.19, -7.52], ["Al", -4.04, -5.09, -4.93], ["Al", -5.1, -4.06, -2.55], ["Al", -14.28, -5.18, -2.35], ["Al", -13.17, -8.13, -2.46], ["Al", -2.06, -0.96, -5.01], ["Al", -11.12, -8.06, -0.01], ["Al", -16.17, -0.84, -2.41], ["Al", -16.28, 1.15, -4.96], ["Al", -17.29, 2.09, -2.46], ["Al", -8.15, -5.13, -2.51], ["Al", -13.27, 2.1, -4.94], ["Al", -13.22, 4.11, -7.48], ["Al", -14.34, 5.21, -4.99], ["Al", -14.23, 1.08, -2.43], ["Al", -13.15, -4.03, 0.04], ["Al", -13.13, -2.07, -2.32], ["Al", -14.25, -0.96, 0.04], ["Al", -10.24, -1.1, -2.36], ["Al", -10.1, 1.03, -4.99], ["Al", -11.29, 2.11, -2.46], ["Al", -8.2, 7.09, -7.45], ["Al", -7.15, 1.98, -4.98], ["Al", -7.18, 4.17, -7.47], ["Al", -8.21, 5.2, -4.99], ["Al", -11.26, -2.11, 0.02], ["Al", -16.26, 5.19, -2.55], ["Al", -10.14, -5.11, 0.01], ["Al", -11.23, -4.04, 2.42], ["Al", -7.2, -4.14, -0.02], ["Al", -7.05, -2.15, -2.56], ["Al", -8.21, -1.0, -0.01], ["Al", -3.99, -0.98, -2.59], ["Al", -3.96, 0.92, -4.98], ["Al", -4.99, 1.96, -2.55], ["Al", -2.06, 0.95, -2.61], ["Al", -7.25, 8.07, -4.99], ["Al", -1.01, -2.03, -2.53], ["Al", -2.03, -1.06, -0.05], ["Al", -14.33, 7.11, -2.56], ["Al", -13.3, 1.96, 0.04], ["Al", -13.25, 4.09, -2.54], ["Al", -10.12, 5.21, -2.49], ["Al", -10.14, 7.1, -4.99], ["Al", -11.17, 8.15, -2.51], ["Al", -10.16, 0.97, 0.03], ["Al", -14.28, -7.07, -9.92], ["Al", -8.22, 7.11, -2.44], ["Al", -7.09, 2.09, 0.1], ["Al", -11.19, -4.01, -12.39], ["Al", -3.95, 5.2, -2.42], ["Al", -16.17, 0.95, 0.01], ["Al", -11.09, -8.05, -9.91], ["Al", -10.05, -11.26, -9.97], ["Al", -8.12, -5.06, -12.35], ["Al", -7.19, -10.3, -9.89], ["Al", -8.2, -7.01, -9.85], ["Al", -17.25, -8.12, -9.88], ["Al", -13.21, -2.02, 2.48], ["Al", -5.1, -3.95, -12.42], ["Al", -14.18, -11.09, -7.36], ["Al", -19.21, -3.94, -9.84], ["Al", -19.36, -1.91, -12.4], ["Al", -14.22, -13.1, -4.94], ["Cu", -18.24, -6.03, -8.62], ["Cu", -6.08, 0.03, -11.17], ["Cu", -15.15, -2.97, -11.11], ["Cu", -15.27, -2.95, -8.67], ["Cu", -12.17, 0.02, -13.63], ["Cu", -12.21, 0.06, -11.15], ["Cu", -15.23, -9.11, -6.14], ["Cu", -15.25, -9.11, -3.66], ["Cu", -12.13, -6.12, -8.66], ["Cu", -12.09, -6.16, -6.15], ["Cu", -9.08, -3.04, -11.15], ["Cu", -9.06, -3.09, -8.69], ["Cu", -9.07, -9.1, -6.14], ["Cu", -15.24, 3.14, -8.66], ["Cu", -6.13, -6.02, -8.66], ["Cu", -6.12, -6.07, -6.18], ["Cu", -18.26, 0.13, -8.66], ["Cu", -18.23, 0.07, -6.17], ["Cu", -15.36, -2.98, -6.17], ["Cu", -15.25, -2.99, -3.65], ["Cu", -12.24, 0.11, -8.68], ["Cu", -12.2, 0.17, -6.22], ["Cu", -9.17, 3.05, -11.14], ["Cu", -9.15, 3.09, -8.7], ["Cu", -12.14, -6.13, -3.65], ["Cu", -12.19, -6.1, -1.21], ["Cu", -9.05, -3.11, -6.21], ["Cu", -9.09, -3.09, -3.71], ["Cu", -6.12, -0.05, -8.7], ["Cu", -6.09, -0.04, -6.21], ["Cu", -6.08, -6.11, -3.73], ["Cu", -12.23, 6.19, -6.25], ["Cu", -3.07, -3.03, -6.22], ["Cu", -3.09, -3.03, -3.74], ["Cu", -6.04, 6.08, -8.68], ["Cu", -6.11, 6.18, -6.22], ["Cu", -15.24, 3.13, -6.2], ["Cu", -15.28, 3.12, -3.71], ["Cu", -15.15, -3.04, -1.19], ["Cu", -2.98, 3.03, -3.72], ["Cu", -12.16, 0.11, -3.68], ["Cu", -12.2, 0.02, -1.2], ["Cu", -9.1, 3.08, -6.22], ["Cu", -9.16, 3.11, -3.72], ["Cu", -12.21, -6.1, 1.24], ["Cu", -12.22, -6.07, 3.7], ["Cu", -9.13, -3.06, -1.24], ["Cu", -9.13, -3.08, 1.23], ["Cu", -6.03, -0.02, -3.76], ["Cu", -6.15, -0.01, -1.28], ["Cu", -9.13, 9.16, -6.27], ["Cu", -9.13, 9.16, -3.72], ["Cu", -15.25, 3.05, -1.24], ["Cu", -18.22, -6.1, -11.13], ["Cu", -12.25, 6.18, -3.73], ["Cu", -12.19, 6.16, -1.29], ["Cu", -12.25, 0.03, 1.27], ["Cu", -15.25, -9.12, -8.63], ["Cu", -9.2, 3.05, -1.21], ["Cu", -12.15, -6.09, -11.14], ["Cu", -6.12, 6.17, -3.71], ["Cu", -9.11, -3.02, -13.59], ["Cu", -12.21, -12.24, -8.69], ["Cu", -12.21, -12.18, -6.15], ["Cu", -9.2, -9.14, -11.14], ["Cu", -9.07, -9.11, -8.67], ["Cu", -3.1, 3.15, -1.27], ["Cu", -6.09, -5.97, -11.14], ["Cu", -9.09, 3.08, -16.12], ["Cu", -9.11, 2.98, -13.65], ["Sn", -5.22, -8.28, -9.84], ["Sn", -14.36, -5.2, -7.46], ["Sn", -11.31, -2.15, -9.95], ["Sn", -3.9, -6.93, -7.37], ["Sn", -13.19, -4.06, -4.87], ["Sn", -14.36, -0.82, -4.93], ["Sn", -9.98, -0.83, -7.51], ["Sn", -19.18, -2.07, -7.39], ["Sn", -11.16, -2.02, -4.96], ["Sn", -5.18, 2.14, -7.5], ["Sn", -19.23, 2.2, -4.89], ["Sn", -11.3, 4.03, -5.0], ["Sn", -8.31, 0.85, -2.49], ["Sn", -5.13, 4.02, -4.96], ["Sn", -17.39, -3.88, -12.4], ["Sn", -5.22, -2.2, -0.06], ["Sn", -14.34, -5.17, -12.43], ["Sn", -13.09, -10.04, -9.96], ["Sn", -6.99, 3.96, -2.39], ["Sn", -17.46, 3.97, -0.05], ["Sn", -8.19, -0.89, -14.84], ["Sn", -16.08, -0.8, -12.41], ["Sn", -11.22, -9.99, -7.35], ["Sn", -4.04, 0.96, -0.01], ["Sn", -3.92, -6.95, -12.48]]}, "run_times": ["relaxations with the learned potential PET-MAD, and not DFT, 4 runs (210 atoms): 28 to 43 s each on 4 vCPUs (AMD EPYC, Intel Xeon).", "PBEsol relaxation, in VASP, 4 runs (210 atoms): 405 to 2,262 s each on 32 vCPUs (AMD EPYC, Intel Xeon).", "r²SCAN single point with optical matrix elements, in VASP, 6 runs (210 atoms): 1,344 to 2,821 s each on 32 vCPUs (AMD EPYC, Intel Xeon).", "PBEsol single point with optical matrix elements, in VASP, 6 runs (210 atoms): 1,406 to 2,453 s each on 32 vCPUs (AMD EPYC, Intel Xeon).", "LDA single point with optical matrix elements, in VASP, 6 runs (210 atoms): 1,351 to 2,100 s each on 32 vCPUs (AMD EPYC, Intel Xeon)."]}